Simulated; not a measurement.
{"property": "XPS core-level shifts at a defect", "host": "α-Al₂O₃", "formula": "Al2O3", "space_group": "R-3c", "defect": "Ge on a site of Al next to a vacancy of Al", "symbol": "Ge_Al–v_Al(-2)", "charge": -2, "series": ["Core-level shifts of Ge in α-Al₂O₃", "Core-level shifts of the host's atoms around a guest on a site of Al next to a vacancy of Al in α-Al₂O₃"], "method": "Every value is calculated by DFT, and not measured, in the plane-wave PAW program VASP 6.6.1. The cell has 190 sites, on a lattice from r²SCAN in our DFT code, with one mean-value k-point, a cutoff of 410 eV, a finer grid for the density than usual and the PAW files Al_GW, Ge_d_GW and O. The start is the lowest state of this charge in an earlier search of many sites, shapes and spins, in r²SCAN and HSE06. Its relaxation is in the meta-GGA r²SCAN, as a closed shell. That state's bonds, charges and core levels are used to choose at most three atoms, within 5.5 Å of the defect. On that structure, r²SCAN, the screened hybrid HSE06 and the GGA PBEsol give each one's binding energy as the difference of two total energies (ΔSCF), without and with a whole core hole. Its electron leaves the cell, the valence electrons relax, and the atoms and the other core electrons are held. The hole has no spin, and there is no spin–orbit coupling. Such an energy holds a constant of the PAW file, so only its shift is given, from a reference in the same supercell. Our own code aligns each cell with the perfect one by its far atoms' core levels, and takes out the potential of a charged defect's images, as Kumagai and Oba's point charges (Phys. Rev. B 89, 195205) in the crystal's calculated static permittivity. Bader charges are from critic2, with the smooth valence density summed in the whole density's basins, so they can differ from all-electron ones. The warm-ups start from neutral atoms' density, which in a charged cell draws a harmless warning from VASP's mixer (BRMIX).", "definitions": "A positive shift is to a higher binding energy. It's that between two peaks of one sample, with one Fermi level, in the limit of few defects. A defect that moves the Fermi level also moves all the peaks together, which isn't counted. A charged defect's own potential is counted, with no screening by free carriers or by a nearby defect of the other sign. The initial-state part is from the Kohn–Sham core level in the ground state, and the screening part is the rest, which is negative where the electrons screen the hole better than at the reference. The final state is the one that an SCF with a closed shell reached, and there are no satellites, widths or intensities. Few atoms lie beside a dilute defect, so a shift doesn't show that its peak could be seen. A small v is a vacancy.", "lab_check": "This method missed its lab check, whose mark was a mean miss of 25%. On 36 shifts of a host's atom with one or two known bonds changed, r²SCAN's mean miss was 0.63 eV, or 56% of the measured shifts' mean size (59% in HSE06 and 52% in PBEsol). Of the 34 that were measured at 0.3 eV or more, it gave 33 the right sign and 1 almost no shift, but it gave the smaller shift of Si–H in silicon the wrong sign. All are lines of O, C, Si, Ge or As, so no metal's line was checked, and none was measured at a lone defect in a bulk crystal. They are of the same bond at a surface, at an interface or in a film, where its strain, screening and charge differ. Our shift was too large in 13 of the 14 where our defect was charged (mostly O–H), and too small in 15 of the 22 where it was neutral. On 6 shifts between two forms of a guest, mostly in heavily doped or implanted samples, r²SCAN's mean miss was 2.55 eV (89%), with every sign right. Most of that miss is from two shifts in SiO₂ between forms of opposite charge, which it made about 2.5 times too large.", "known_error": "In our tests in r²SCAN, a cell about twice as large moved 35 shifts at 16 charged defects by a mean 0.02 eV (1.5% of their mean size) and at most 0.08, and 12 shifts at 6 neutral ones by a mean 0.04 eV (6%) and at most 0.15, at a deep defect in silicon. A cutoff of 600 eV with harder PAW files for the light elements moved 20 shifts by a mean 0.01 eV (0.7%). Like atoms' core levels in the perfect cells differ by up to 0.04 eV, and mostly by under 0.01, so a shift of under 0.1 eV means little. Searching 61 defects again, with three times the random moves, found a lower state at 7 of their 183 stable charges (4%).", "lines": [{"line": "Ge 2p", "atom": "Ge2", "which": "the defect's own Ge", "neighbours_in_r²SCAN": "6 O at 1.85 to 1.94 Å", "Bader_charge_in_r²SCAN_e": 2.55, "against": "the line of Ge_Al(+1) in the same crystal", "shift_eV": {"r²SCAN": -1.58, "HSE06": -1.59, "PBEsol": -1.53}, "agreement_between_methods": "The three methods agree on the sign. They span 0.06 eV, or 4% of their mean size.", "parts_in_r²SCAN_eV": {"initial_state": -1.63, "screening": 0.05}, "alignment_and_images_included_in_r²SCAN_eV": -1.05, "reference_sites_in_r²SCAN": [{"neighbours": "6 O at 1.85 to 1.96 Å", "Bader_charge_e": 2.52}]}, {"line": "O 1s", "atom": "O3", "which": "the O whose bonds the defect changes most, or one of several such, which is on or near a site of its own, 1.9 Å from the nearest part of the defect", "neighbours_in_r²SCAN": "2 Al at 1.80 Å and 1 Ge at 1.85 Å", "Bader_charge_in_r²SCAN_e": -1.53, "against": "the line of O in the perfect crystal", "shift_eV": {"r²SCAN": -1.03, "HSE06": -1.02, "PBEsol": -1.02}, "agreement_between_methods": "The three methods agree on the sign. They span 0.01 eV, or 1% of their mean size.", "parts_in_r²SCAN_eV": {"initial_state": -0.94, "screening": -0.09}, "alignment_and_images_included_in_r²SCAN_eV": -0.73, "reference_sites_in_r²SCAN": [{"neighbours": "4 Al at 1.86 to 1.97 Å", "Bader_charge_e": -1.68}]}, {"line": "O 1s", "atom": "O17", "which": "of the O at and around the defect, the one with the largest initial-state shift, which is on or near a site of its own, 2.1 Å from the nearest part of the defect", "neighbours_in_r²SCAN": "3 Al at 1.76 to 1.84 Å", "Bader_charge_in_r²SCAN_e": -1.65, "against": "the line of O in the perfect crystal", "shift_eV": {"r²SCAN": -1.67, "HSE06": -1.67, "PBEsol": -1.63}, "agreement_between_methods": "The three methods agree on the sign. They span 0.04 eV, or 2% of their mean size.", "parts_in_r²SCAN_eV": {"initial_state": -1.87, "screening": 0.2}, "alignment_and_images_included_in_r²SCAN_eV": -0.67, "reference_sites_in_r²SCAN": [{"neighbours": "4 Al at 1.86 to 1.97 Å", "Bader_charge_e": -1.68}]}], "structure_in_r²SCAN": {"shape": "One Al lies between the sites, with 6 O at 1.91 to 1.92 Å. One Ge lies on a 6-fold site of Al, with 6 O at 1.85 to 1.94 Å. A 6-fold site of Al is empty, 1.92 Å from the Al and 6.30 Å from the Ge. A 6-fold site of Al is empty, 1.93 Å from the Al and 2.46 Å from the Ge. The two empty sites are 3.85 Å apart. Those two atoms are 4.38 Å apart.", "largest_force_eV_per_Å": 0.02, "nearest_and_most_shifted_atoms": {"columns": "atom, x, y and z (Å from the defect's middle), Bader charge (e), and initial-state shift (eV; Al 2p, Ge 2p and O 1s) from its own site in the perfect crystal, or for one of the defect's own atoms from its reference", "rows": ["Al1 0.000 0.000 1.098 +2.52 -0.74", "Ge2 0.000 0.000 -3.286 +2.55 -1.63", "O3 -1.544 0.023 -2.261 -1.53 -0.94", "O4 0.753 -1.348 -2.260 -1.53 -0.94", "O5 0.791 1.326 -2.261 -1.53 -0.94", "O6 1.651 -0.116 0.122 -1.68 -0.86", "O7 -0.926 -1.371 0.122 -1.68 -0.86", "O8 -0.725 1.488 0.122 -1.68 -0.86", "O9 0.926 1.372 2.061 -1.68 -0.88", "O10 0.725 -1.487 2.061 -1.68 -0.88", "O11 -1.651 0.117 2.061 -1.68 -0.88", "O12 -0.733 -1.480 -4.309 -1.56 -0.24", "O13 -0.916 1.375 -4.309 -1.56 -0.25", "O14 1.649 0.106 -4.309 -1.56 -0.25", "O15 1.546 -0.009 4.456 -1.65 -1.87", "O16 -0.780 -1.333 4.457 -1.65 -1.86", "O17 -0.765 1.343 4.457 -1.65 -1.87", "Al18 0.000 0.000 5.460 +2.53 -1.35", "Al19 2.382 -1.373 5.204 +2.52 -0.93"]}, "references": {"Ge_Al(+1)": "One Ge lies on a 6-fold site of Al, with 6 O at 1.85 to 1.96 Å."}, "primitive_cell_Å": ["-4.7596 0.0000 0.0000", "2.3798 -4.1219 0.0000", "-2.3798 1.3740 4.3321"], "supercell_matrix": [[-2, -3, -1], [0, 2, -1], [3, 0, -1]], "nearest_image_Å": 12.7}, "run_times": ["r²SCAN relaxation in VASP, with core levels and a triplet's single point, 2 runs (189 to 190 atoms): 835 to 1,007 s each on 16 vCPUs (AMD EPYC).", "r²SCAN relaxation of the perfect cell in VASP, with core levels (190 atoms): 185 s on 16 vCPUs (Intel Xeon).", "r²SCAN single point in VASP, and its Bader charges in critic2, 3 runs (189 to 190 atoms): 304 to 443 s each on 16 vCPUs (AMD EPYC, Intel Xeon).", "r²SCAN single points without a core hole and with each, in VASP, from a semilocal warm-up, 3 runs (189 to 190 atoms): 386 to 710 s each on 16 vCPUs (AMD EPYC, Intel Xeon).", "HSE06 single point without a core hole, in VASP, from a semilocal warm-up, 3 runs (189 to 190 atoms): 898 to 1,211 s each on 16 vCPUs (AMD EPYC, Intel Xeon).", "HSE06 single point with a core hole, in VASP, from a semilocal warm-up, 5 runs (189 to 190 atoms): 946 to 1,661 s each on 16 vCPUs (AMD EPYC, Intel Xeon).", "PBEsol single points without a core hole and with each, in VASP, from a semilocal warm-up, 3 runs (189 to 190 atoms): 163 to 642 s each on 16 vCPUs (AMD EPYC).", "PBEsol single point without a core hole, in VASP, from a semilocal warm-up (190 atoms): 137 s on 16 vCPUs (AMD EPYC)."]}